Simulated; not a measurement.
{"formula": "CuRuTeO6", "space_group": "C2/c", "property": "altermagnetism and spin splitting", "method": {"name": "r²SCAN+U (U = 3 eV on Cu)", "program": "dft", "known_error": "Its classing of a given order agreed with a second analysis for all 137 antiferromagnets in our tests, so it is as sure as the calculated order and structure."}, "notes": ["These values belong to the calculated collinear order, which may well not be the real one, and another order would have others.", "In the calculated order, spins are opposed in half of the Cu–Ru pairs at 3.64 Å and in all at 3.70 Å. The real crystal's pattern can be another.", "The values leave out spin–orbit coupling.", "The remaining notes are on the crystal's structure and ground state.", "The magnetic orders were compared without spin–orbit coupling, which is strong on Ru, and can change which is lowest.", "r²SCAN+U can choose the wrong magnetic order, or give one to a crystal that really has none.", "Where Cu is beyond divalent, the gap and the moments can be false: r²SCAN with a U gave both to LaCuO₃, whose films are paramagnetic metals (Wang et al., arXiv:2504.07369, 2025).", "With a U, an order of the d orbitals can distort a crystal far more than it really does."], "caution": "The crystal's structure or ground state is in some doubt; see the notes after the results.", "values": {"is_altermagnet": false, "largest_spin_moment_within_a_sphere_μB": 1.03, "best_other_order_less_best_altermagnet_meV_per_magnetic_atom": -0.5}, "structure": {"cell": {"a": 5.004, "b": 9.101, "c": 8.913, "beta": 91.61}, "sites": [["Cu", "4a", 0, 0, 0], ["Ru", "4e", 0, 0.3157, 0.25], ["Te", "4e", 0, 0.6424, 0.25], ["O", "8f", 0.155, 0.4824, 0.3686], ["O", "8f", 0.1805, 0.2034, 0.8639], ["O", "8f", 0.1819, 0.1516, 0.3708]], "relaxed_in": "r²SCAN+U (U = 3 eV on Cu)", "starting_structure": "a calculated one from the Alexandria database"}, "ground_state": {"method": "r²SCAN+U", "program": "dft", "energy_above_hull_meV_per_atom": 76, "magnetic_order": "antiferromagnetic", "kind_of_order_is_decided_in_this_method": false}, "notes_on_the_results": {"notes": ["It isn't an altermagnet, since a translation takes one spin's atoms to the other's, which makes the two spins' bands the same at every k-point. Of the orders that were searched, the best altermagnet lies within 1 meV per Cu or Ru atom of it, which is too close to rank. That compares the best order of each sort on the structure and k-points of the search's rougher runs, and so leaves out what each gains by relaxing.", "The remaining notes are on the crystal's structure and ground state.", "The crystal's relaxation began in space group P-31c with 18 atoms in the primitive cell, and didn't keep that symmetry.", "The ground state's band edges weren't searched for again with spin–orbit coupling, so its gap with that may be too wide.", "The crystal has moments on Ru, which has no U, and in our tests on such compounds the gap in r²SCAN+U was typically a third of HSE06's."]}}